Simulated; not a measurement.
{"material": "amorphous Al₆₈Mg₂₃Si₉ oxide", "family": "silicate glasses and oxynitrides", "design": {"base": "Al", "second": "Mg", "second_percent": 23, "third": "Si", "third_percent": 9, "fourth": null, "fourth_percent": 0, "nitrogen": 0}, "nominal_atomic_percent": {"Al": 27.98, "Mg": 9.47, "O": 58.85, "Si": 3.7}, "method": "One cell of this glass, which learned potentials quenched from the melt and DFT then relaxed. One cell's values scatter about the glass's. Springs kept the hot anions from pairing. So fast a quench leaves more disorder than a real glass has, and the composition may really crystallise or unmix. VASP then calculated the cells in r²SCAN+rVV10 at one k-point, without spin. A learned potential proposes how the ions follow a strain or a field, and directions in which it slides are pinned. That can leave one cell's modulus a fifth too high. The moduli are Voigt's averages, an upper bound. Neighbours are counted within 1.32 times the cation's usual distance to its three nearest anions, and their means are over the cations. The mean bond length averages each kind of bond's median. The formation energy is from the elements' crystals and molecules, with no correction. The electrons' responses are plain r²SCAN's. The spectrum is of independent electrons on a finer mesh, with the empty bands raised by HSE06's shift. Tauc's line is fitted where α is 30,000 to 200,000 per cm, and no gap is given where it ends well below the cells' lowest transitions. The index is at 633 nm, from ε∞ in a finite field, with that spectrum's dispersion.", "check_against_measurements": {"summary": "Against measurements on dense films and bulk glasses of oxides and oxynitrides, this method's mean error, and its root-mean-square error in a change, were: density 1% low and 5% (45 cases); Young's modulus 18% low and 21% (29 cases); index 1% high and 3% (34 cases); dielectric constant κ 3% low and 37% (76 cases); Tauc gap 13% low and 23% (31 cases, and 1 with no value). Over amorphous materials of all sorts, they were 1% high and 2% for 50 bond lengths, and 1% high and 13% for 53 coordination numbers. No formation energy or thermal conductivity was compared.", "properties": {"density": {"bar": "met", "least_change_taken_as_resolved": "12%"}, "Young's modulus": {"bar": "missed, with an error in a change of 21% (23% among films), against a bar of 11% and 64% for predicting no change", "least_change_taken_as_resolved": "26%"}, "refractive index": {"bar": "missed, with an error in a change of 4.1% among films, against a bar of 3.5% and 19% for predicting no change", "least_change_taken_as_resolved": "7%"}, "dielectric constant κ": {"bar": "missed, with an error in a change of 37% (45% among films), against a bar of 15% and 90% for predicting no change", "least_change_taken_as_resolved": "45%"}, "Tauc gap": {"bar": "missed, with an error in a change of 23%, against a bar of 9% and 39% for predicting no change", "least_change_taken_as_resolved": "26%"}, "mean bond length": {"bar": "missed, with an error in a change of 2.7% among films, against a bar of 2% and 22% for predicting no change", "least_change_taken_as_resolved": "4%"}, "mean coordination number": {"bar": "missed, with an error in a change of 13% (15% among films), against a bar of 10% and 69% for predicting no change", "least_change_taken_as_resolved": "17%"}}}, "atoms_in_the_cell": {"Al": 28, "Mg": 10, "O": 58, "Si": 3}, "density_g_per_cm3": 3.087, "youngs_modulus_gpa": 129.204, "mean_coordination": 4.439, "mean_bond_length_angstrom": 1.847, "formation_energy_ev_per_atom": -3.157, "bulk_modulus_gpa": 117.46, "shear_modulus_gpa": 49.065, "failures": [], "structure_from_the_learned_potential": {"cubic_cell_side_angstrom": 10.272, "positions_angstrom": {"Al": [[6.058, 9.399, 0.991], [7.415, 5.412, 2.782], [5.968, 0.43, 6.282], [2.611, 3.12, 8.823], [9.496, 5.978, 4.835], [3.527, 6.453, 7.274], [0.047, 1.926, 9.357], [5.196, 3.783, 6.836], [0.202, 4.981, 9.768], [5.075, 6.846, 9.772], [1.139, 9.331, 3.598], [1.019, 4.451, 6.74], [6.348, 3.888, 0.529], [1.466, 5.083, 2.483], [9.292, 3.196, 1.722], [3.803, 4.675, 1.25], [6.879, 9.024, 8.23], [9.995, 1.691, 6.481], [4.609, 3.309, 3.746], [7.552, 3.444, 5.091], [9.343, 1.169, 3.82], [8.831, 9.132, 6.094], [1.66, 9.31, 6.583], [2.798, 2.039, 5.967], [8.402, 8.484, 3.407], [2.104, 6.886, 5.009], [9.7, 7.227, 1.493], [9.257, 7.167, 8.866]], "Mg": [[4.127, 8.894, 4.785], [3.486, 0.267, 8.243], [6.16, 1.372, 8.799], [6.559, 0.795, 3.28], [8.167, 3.848, 8.19], [3.305, 7.824, 1.917], [6.641, 6.283, 7.02], [1.688, 0.234, 0.34], [1.987, 2.248, 3.055], [8.678, 9.864, 0.722]], "O": [[1.057, 8.388, 5.151], [4.696, 4.489, 5.153], [8.501, 8.043, 7.586], [8.898, 5.465, 9.034], [8.876, 2.222, 5.196], [5.064, 3.025, 1.55], [3.136, 4.052, 2.845], [0.488, 3.54, 2.668], [4.391, 1.315, 9.686], [3.523, 3.03, 7.286], [2.808, 0.353, 6.371], [7.761, 4.218, 1.552], [6.815, 3.084, 9.387], [5.849, 2.081, 6.851], [1.944, 9.137, 8.361], [5.701, 5.492, 3.077], [5.283, 9.882, 7.743], [9.804, 5.189, 6.34], [8.279, 4.82, 4.182], [9.339, 2.283, 7.957], [0.765, 0.78, 3.728], [1.246, 4.251, 8.475], [0.775, 6.857, 9.002], [8.54, 9.982, 4.404], [6.312, 2.714, 4.032], [3.492, 2.12, 4.405], [3.097, 3.723, 0.028], [4.973, 8.067, 0.791], [1.769, 1.569, 8.952], [3.383, 7.009, 8.999], [8.732, 7.603, 4.979], [7.031, 4.314, 6.591], [2.268, 5.62, 6.312], [9.955, 3.335, 0.084], [9.066, 8.024, 0.093], [5.589, 10.13, 4.718], [2.714, 6.04, 1.504], [5.295, 0.537, 1.719], [5.314, 5.329, 0.381], [4.865, 5.387, 7.623], [7.357, 9.34, 2.19], [8.561, 1.701, 2.368], [7.534, 10.109, 6.879], [0.854, 6.029, 3.943], [2.047, 8.574, 0.535], [8.273, 6.88, 2.503], [10.102, 8.619, 2.57], [3.62, 6.757, 4.035], [2.787, 1.347, 1.517], [1.151, 2.743, 6.105], [6.992, 9.95, 9.807], [6.27, 7.402, 8.633], [5.807, 6.971, 5.392], [0.225, 5.709, 1.17], [10.107, 0.595, 0.133], [2.81, 9.085, 3.285], [3.15, 7.928, 6.318], [0.016, 10.203, 6.561]], "Si": [[2.001, 7.863, 9.377], [4.28, 1.616, 1.002], [4.985, 5.978, 4.461]]}}, "structure_relaxed_by_dft": {"cubic_cell_side_angstrom": 10.264, "positions_angstrom": {"Al": [[6.053, 9.397, 0.985], [7.418, 5.414, 2.774], [5.963, 0.432, 6.27], [2.606, 3.12, 8.819], [9.489, 5.973, 4.832], [3.526, 6.442, 7.274], [0.047, 1.923, 9.361], [5.188, 3.778, 6.832], [0.199, 4.979, 9.758], [5.066, 6.843, 9.767], [1.145, 9.327, 3.601], [1.014, 4.448, 6.732], [6.347, 3.89, 0.526], [1.468, 5.078, 2.48], [9.279, 3.197, 1.72], [3.806, 4.675, 1.252], [6.872, 9.015, 8.211], [9.981, 1.684, 6.482], [4.601, 3.299, 3.747], [7.55, 3.441, 5.081], [9.338, 1.174, 3.814], [8.82, 9.125, 6.082], [1.658, 9.3, 6.581], [2.788, 2.036, 5.969], [8.399, 8.477, 3.402], [2.102, 6.879, 5.01], [9.711, 7.229, 1.487], [9.241, 7.159, 8.85]], "Mg": [[4.129, 8.891, 4.794], [3.482, 0.26, 8.24], [6.158, 1.371, 8.781], [6.563, 0.797, 3.273], [8.16, 3.838, 8.187], [3.304, 7.817, 1.926], [6.639, 6.273, 7.018], [1.683, 0.229, 0.369], [1.985, 2.252, 3.057], [8.666, 9.855, 0.705]], "O": [[1.055, 8.381, 5.149], [4.698, 4.484, 5.145], [8.489, 8.038, 7.571], [8.881, 5.459, 9.031], [8.87, 2.221, 5.195], [5.058, 3.034, 1.542], [3.135, 4.045, 2.842], [0.487, 3.535, 2.663], [4.389, 1.313, 9.671], [3.516, 3.027, 7.285], [2.805, 0.352, 6.373], [7.76, 4.222, 1.543], [6.81, 3.076, 9.377], [5.834, 2.078, 6.844], [1.935, 9.123, 8.356], [5.707, 5.506, 3.07], [5.275, 9.868, 7.729], [9.794, 5.191, 6.339], [8.275, 4.815, 4.175], [9.324, 2.267, 7.962], [0.766, 0.782, 3.724], [1.23, 4.235, 8.466], [0.772, 6.838, 8.989], [8.54, 9.975, 4.394], [6.305, 2.714, 4.027], [3.478, 2.12, 4.408], [3.096, 3.735, 0.022], [4.962, 8.068, 0.79], [1.766, 1.566, 8.956], [3.384, 7.006, 8.997], [8.724, 7.595, 4.974], [7.029, 4.303, 6.583], [2.269, 5.608, 6.308], [9.94, 3.336, 0.084], [9.075, 8.023, 0.085], [5.592, 10.117, 4.706], [2.718, 6.039, 1.509], [5.306, 0.55, 1.708], [5.315, 5.331, 0.378], [4.867, 5.377, 7.621], [7.353, 9.331, 2.184], [8.542, 1.709, 2.372], [7.529, 10.108, 6.865], [0.853, 6.022, 3.943], [2.039, 8.561, 0.543], [8.281, 6.879, 2.493], [10.107, 8.611, 2.573], [3.613, 6.745, 4.033], [2.789, 1.35, 1.52], [1.142, 2.737, 6.108], [6.985, 9.943, 9.791], [6.265, 7.395, 8.63], [5.799, 6.969, 5.4], [0.234, 5.707, 1.164], [10.102, 0.61, 0.168], [2.816, 9.078, 3.294], [3.142, 7.916, 6.319], [0.014, 10.193, 6.556]], "Si": [[1.994, 7.85, 9.373], [4.28, 1.621, 0.996], [4.982, 5.976, 4.455]]}}, "run_times": ["melt and quench on the learned potential PET-MAD-S 1.6 (with VASP's single points, to correct its pressure), 6 runs (99 to 102 atoms): 5,432 to 6,591 s each on 4 vCPUs (AMD EPYC).", "r²SCAN+rVV10 relaxation in VASP, 6 runs (99 to 102 atoms): 184 to 314 s each on 16 vCPUs (AMD EPYC).", "r²SCAN response to a field in VASP, 4 runs (99 to 102 atoms): 720 to 1,007 s each on 16 vCPUs (AMD EPYC).", "r²SCAN+rVV10 force constants in VASP, 4 runs (99 to 102 atoms): 341 to 611 s each on 16 vCPUs (AMD EPYC).", "r²SCAN+rVV10 elastic constants in VASP, 6 runs (99 to 102 atoms): 619 to 998 s each on 16 vCPUs (AMD EPYC).", "HSE06 levels in VASP, 4 runs (99 to 102 atoms): 85 to 143 s each on 16 vCPUs (AMD EPYC, Intel Xeon).", "r²SCAN optical spectrum in VASP, 4 runs (99 to 102 atoms): 300 to 594 s each on 16 vCPUs (AMD EPYC)."]}